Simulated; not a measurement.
{"formula": "Mg2SnSiAs4", "space_group": "I-4", "property": "point defect", "of": {"defect": "As vacancy"}, "method": {"name": "HSE06 supercell at one k-point, with the atoms held where r²SCAN+rVV10 left them after a search in PBEsol, and corrected for its size", "program": "VASP 6.6.1, with our DFT code for the band gap and the permittivities, and pydefect 0.10.1 for the correction", "known_error": "Seven anion vacancies' levels were 0.5 eV from measured ones on average."}, "notes": ["Charges from +3 to −1 were calculated, in a supercell of 48 atoms whose images lie 11.0 Å apart. There, at one mean-value k-point, away from Γ, VASP relaxed 13 defect structures with PBEsol, and then, with r²SCAN+rVV10, the best at each charge that the defect held. A relaxation stops, often at its first step in the second functional, once it is predicted to gain under 4 meV more in the first or 8 meV in the second, and that gain is counted. One that runs out of steps may have up to 50 meV left. The size correction (after Kumagai and Oba) uses a static permittivity of 11.3 to 11.8 by axis.", "The remaining notes are on the crystal's structure and ground state.", "The gap in r²SCAN+rVV10 is typically 20 to 30% too narrow, by our tests."], "caution": "Some of these results are doubtful; see the notes after them.", "values": {"host_band_gap_eV": 1.89, "stable_charges": [1, 0, -1], "transition_levels": [{"charges": "+1/0", "above_valence_band_eV": 0.88, "below_conduction_band_eV": 1.01}, {"charges": "0/-1", "above_valence_band_eV": 1.1, "below_conduction_band_eV": 0.79}]}, "structure": {"cell": {"a": 5.979, "c": 11.294}, "sites": [["Mg", "2a", 0, 0, 0], ["Mg", "2c", 0, 0.5, 0.25], ["Sn", "2b", 0, 0, 0.5], ["Si", "2d", 0, 0.5, 0.75], ["As", "8g", 0.2297, 0.268, 0.8665]], "relaxed_in": "r²SCAN+rVV10", "starting_structure": "a calculated one from the Open Quantum Materials Database"}, "ground_state": {"method": "r²SCAN+rVV10", "program": "our DFT code", "energy_above_hull_meV_per_atom": 3, "magnetic_order": "none"}, "notes_on_the_results": {"notes": ["VASP then ran HSE06 on five of the defect's structures and on the perfect cell, with the atoms held. Those are the states that were stable in r²SCAN or might become so, and the hybrid hasn't tested any other charge. The valence-band top is the perfect cell's highest level, moved by r²SCAN's step from its k-point to the true top, and the gap of 1.9 eV is HSE06's by our DFT code. These values leave out spin–orbit coupling, which narrows the ground state's gap by 0.06 eV.", "As the Fermi level rises through the gap, the defect's charge goes from +1 to 0, then −1. (+1/0) lies 0.88 eV above the valence-band top and 1.01 eV below the conduction-band bottom. (0/−1) lies 1.10 eV above the valence-band top and 0.79 eV below the conduction-band bottom.", "Counting from the valence-band top, the study from r²SCAN+rVV10's energies, in the same gap, has (+1/0) at 0.79 eV; (0/−1) at 1.04 eV.", "At a charge of +1, its nearest Si (at first 2.35 Å away) moves about 0.55 Å outwards, its 2 nearest Mg (at first 2.59 to 2.63 Å away) move about 0.05 Å inwards, and its nearest Sn (at first 2.61 Å away) moves about 0.5 Å inwards. At a charge of 0, with one unpaired electron and 36% of the atoms' spin on one Si, its nearest Si (at first 2.35 Å away) moves about 0.05 Å outwards, its 2 nearest Mg (at first 2.59 to 2.63 Å away) move by up to 0.3 Å inwards, and its nearest Sn (at first 2.61 Å away) moves about 0.45 Å inwards. At a charge of −1, its nearest Si (at first 2.35 Å away) moves about 0.25 Å inwards, its 2 nearest Mg (at first 2.59 to 2.63 Å away) move by 0.1 to 0.6 Å inwards, and its nearest Sn (at first 2.61 Å away) moves about 0.3 Å inwards.", "The charge 0 is stable by only 0.11 eV, which is within this method's error, so it may not be stable at all."]}, "run_times": {"this_property": ["Our DFT code, r²SCAN single point, 2 runs (8 atoms): 8 s (4×4×4 k-mesh) and 13 s (200 k-points) on 4 vCPUs (AMD EPYC).", "Our DFT code, r²SCAN single point with band energies, 2 runs (8 atoms, 4×4×4 k-mesh): 10 s (bands at 18 k-points) and 19 s (bands at 62 k-points) on 4 vCPUs (AMD EPYC).", "Our DFT code, HSE06 single point with band energies (8 atoms, 4×4×4 k-mesh, bands at 3 k-points): 59 s on 16 vCPUs (AMD EPYC).", "Our DFT code, r²SCAN single point with band energies (8 atoms, 5×5×5 k-mesh, bands at 4 k-points): 9 s on 4 vCPUs (AMD EPYC).", "Our DFT code, r²SCAN DFPT Γ-point phonons, permittivity and Born charges with their ground state (8 atoms, 75 k-points, 7×7×7 k-mesh for the density and further k-points of its own for the field's response): 69 s on 16 vCPUs (AMD EPYC).", "pydefect, finite-size charge corrections, 18 runs: 2 to 3 s each on 4 vCPUs (AMD EPYC), summing to 47 s.", "Its runs, timed or not, include those on the perfect crystal, and the semilocal search for the defect's structures."]}}